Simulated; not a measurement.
{"formula": "Al6Ge5", "space_group": "R-3c", "property": "relaxed structure and formation energy", "method": {"name": "r²SCAN", "program": "dft", "known_error": "On alloys and other crystals with few anions or none in our tests, it missed measured formation enthalpies by 0.05 eV per atom and volumes by 1.5% on average."}, "notes": ["A learned potential took the relaxation's first steps, and DFT finished it. No distortion of lower symmetry was looked for, except any that an order of spins or orbitals brings, so the crystal may be unstable against one.", "The hull is built from a list of measured and predicted phases of these elements, in the same method. Most of those were relaxed by a learned potential and then loosely by DFT, which in a few left the potential's cell as it was.", "A label such as Ge1 counts that element's sites, in the structure's order.", "The formation energy is relative to fcc Al and diamond Ge.", "Our list of phases has no other structure of this formula, so none was compared."], "caution": "Some of these results are doubtful; see the notes after them.", "values": {"formation_energy_eV_per_atom": 0.047, "energy_above_hull_meV_per_atom": 47, "cohesive_energy_eV_per_atom": 3.68, "band_gap_eV": 0.68, "gap_is_direct": false, "least_direct_gap_eV": 0.96, "density_g_per_cm3": 3.95, "volume_Å3_per_atom": 20.09, "magnetic_order": "none", "dimensions_of_bonding": 3, "is_polar": false, "nearest_neighbours_Å": {"Ge–Ge": 2.48, "Al–Ge": 2.5}, "neighbours": {"Al": "4 Ge at 2.50 to 2.63 Å and 3 Al (1 at 2.76 and 2 at 3.22 Å)", "Ge1": "1 Ge at 2.48 Å and 3 Al at 2.50 Å", "Ge2": "6 Al (2 at 2.55, 2 at 2.62 and 2 at 2.63 Å)"}, "lowest_mixture_of_other_formulas": [{"formula": "Al", "share_of_atoms": 0.545}, {"formula": "Ge", "share_of_atoms": 0.455}], "energy_above_that_mixture_meV_per_atom": 47}, "structure": {"cell": {"a": 11.455, "c": 11.666}, "sites": [["Al", "36f", 0.0763, 0.2389, 0.4091], ["Ge", "12c", 0, 0, 0.1436], ["Ge", "18e", 0.35, 0, 0.25]], "relaxed_in": "r²SCAN", "before_relaxation": {"source": "a calculated one from the Materials Project", "space_group": "R-3c", "cell": {"a": 11.453, "c": 11.656}, "sites": [["Al", "36f", 0.076, 0.2387, 0.4088], ["Ge", "12c", 0, 0, 0.1437], ["Ge", "18e", 0.3499, 0, 0.25]]}}, "notes_on_the_results": {"notes": ["With a gap as narrow as this crystal's, r²SCAN can put the wrong valley lowest, as it does in Ge.", "The relaxed crystal is itself among the listed phases, one from the Materials Project, and the Materials Project or the COD lists a sample in its space group.", "No moments survive from a start with parallel spins.", "The band gap is indirect, from Γ to a point near k = (0.32, 0.36, 0.18). The least direct gap lies at a point near k = (0, 0.13, 0.21). Here k is in the reciprocal axes of the conventional cell.", "At its size, the gap in r²SCAN is typically 20 to 40% too narrow, by our tests, and can be under half the real one."]}, "run_times": {"relaxation_and_ground_state": ["r²SCAN single point, 2 runs (22 atoms): 12 s (100 k-points) and 23 s (3×3×3 k-mesh, spin-polarised) on 4 vCPUs (AMD EPYC).", "r²SCAN relaxation (22 atoms, 54 k-points, 5 steps): 30 s on 16 vCPUs (AMD EPYC).", "r²SCAN single point with band energies, 5 runs (22 atoms, 54 k-points): from 5 s (bands at 15 k-points) to 10 s (bands at 46 k-points) on 16 vCPUs (AMD EPYC), summing to 38 s.", "Together these used 20 vCPU-minutes."]}}